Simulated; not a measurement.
{"formula": "Ca4Bi2Te", "space_group": "I-42d", "property": "effective masses", "method": {"name": "r²SCAN+rVV10 without spin–orbit coupling or phonons, as the bare bands' conductivity masses, averaged over each edge's carriers at 300 K", "program": "The DFT code and BoltzTraP2 26.3.1", "known_error": "Without spin–orbit coupling, masses in compounds of Tl, Pb, Bi, Po or At can be far off, and in our tests on two lead chalcogenides were about four times the measured ones or more."}, "notes": ["A carrier's mass is the harmonic mean over directions.", "The distance to the next band is the least at one k-point, among the states within 0.1 eV of the edge.", "Spin–orbit coupling on its heavy atoms can change the masses markedly.", "Spin–orbit coupling splits a degenerate valence top, and can make the holes' density-of-states mass lighter.", "Coordinates of k are in the reciprocal axes of the conventional cell.", "The remaining notes are on the crystal's structure and ground state.", "Without spin–orbit coupling, the gap in r²SCAN+rVV10 of a compound of Pb, Bi or Po can be far wider than the real one, as it is in PbTe and Bi₂Te₃.", "With spin–orbit coupling a gap in r²SCAN+rVV10 is usually too narrow, so it needn't be nearer the real one than the gap without."], "values": {"electron_mass_mₑ": 1.5, "electron_masses_by_direction_mₑ": {"in the ab plane": 1.5, "along c": 1.4}, "electron_density_of_states_mass_mₑ": 5.2, "effective_density_of_conduction_states_at_300_K_per_cm3": 3e+20, "conduction_bottom_at": "near k = (0.73, 0.27, 0.2)", "distance_to_the_next_conduction_band_eV": 0.0, "hole_mass_mₑ": 0.41, "hole_masses_by_direction_mₑ": {"in the ab plane": 0.36, "along c": 0.57}, "hole_density_of_states_mass_mₑ": 0.65, "effective_density_of_valence_states_at_300_K_per_cm3": 1.3e+19, "valence_top_at": "Γ", "distance_to_the_next_valence_band_eV": 0.0}, "structure": {"cell": {"a": 9.551, "c": 9.551}, "sites": [["Ca", "16e", 0.0746, 0.1758, 0.3061], ["Bi", "8d", 0.369, 0.25, 0.125], ["Te", "4a", 0, 0, 0]], "relaxed_in": "r²SCAN+rVV10", "starting_structure": "a guess, made by putting other elements into another crystal's structure, and relaxing or resizing it with learned potentials"}, "ground_state": {"method": "r²SCAN+rVV10", "program": "dft", "energy_above_hull_meV_per_atom": 0, "magnetic_order": "none"}, "notes_on_the_results": {"notes": ["Two bands meet at the valence top."]}, "run_times": {"this_property": ["r²SCAN+rVV10 single point with band energies, 2 runs (14 atoms, 3×3×3 k-mesh): 12 s (bands at 1 k-point) and 24 s (bands at 18 k-points) on 4 vCPUs (AMD EPYC).", "r²SCAN+rVV10 single point with band energies, 5 runs (14 atoms, 3×3×3 k-mesh): from 37 s (bands at 177 k-points) to 74 s (bands at 251 k-points) on 16 vCPUs (AMD EPYC), summing to 4.3 min.", "BoltzTraP2, band interpolation and Boltzmann transport (14 atoms, 9 bands, 530 irreducible k-points): 12 s on 4 vCPUs (AMD EPYC).", "Together these used 72 vCPU-minutes."]}}